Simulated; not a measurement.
{"formula": "BiScTe3", "space_group": "R3m", "property": "point defect", "of": {"defect": "Te vacancy", "site": ["Te", "3a", 0, 0, 0.8221]}, "method": {"name": "r²SCAN+rVV10 supercell at one k-point, searched from several starting structures in PBEsol, corrected for its size, and set against HSE06's band edges", "program": "VASP 6.6.1, with our DFT code for the band edges and the permittivity, and pydefect 0.10.1 for the correction", "known_error": "Seven anion vacancies' levels were 0.6 eV from measured ones on average; formation energies were 0.5 eV off for Schottky and Frenkel pairs, nearly all in halides, and a like calculation of neutral oxygen vacancies was 0.8 eV off."}, "notes": ["The remaining notes are on the crystal's structure and ground state.", "Without spin–orbit coupling, the gap in r²SCAN+rVV10 of a compound of Pb, Bi or Po can be far wider than the real one, as it is in PbTe and Bi₂Te₃.", "With spin–orbit coupling a gap in r²SCAN+rVV10 is usually too narrow, so it needn't be nearer the real one than the gap without."], "caution": "Some of these results are doubtful; see the notes after them.", "structure": {"cell": {"a": 4.248, "c": 30.965}, "sites": [["Bi", "3a", 0, 0, 0], ["Sc", "3a", 0, 0, 0.2038], ["Te", "3a", 0, 0, 0.3895], ["Te", "3a", 0, 0, 0.5946], ["Te", "3a", 0, 0, 0.8221]], "relaxed_in": "r²SCAN+rVV10", "starting_structure": "a calculated one, made by putting other elements into a structure from the Materials Project or the Crystallography Open Database and relaxing it with the learned potential PET-OMat"}, "values": {"host_band_gap_eV": 1.29, "stable_charges": [2, 1, 0], "further_charges_may_be_stable": true, "transition_levels": [{"charges": "+2/+1", "above_valence_band_eV": 1.23, "below_conduction_band_eV": 0.06, "kind": "shallow donor"}, {"charges": "+1/0", "above_valence_band_eV": 1.27, "below_conduction_band_eV": 0.02, "kind": "shallow donor"}], "formation_energy_with_fermi_level_at_valence_band_top_eV": {"+2": 1.47, "+1": 2.7, "0": 3.97}, "formation_energy_with_fermi_level_in_mid_gap_eV": 2.76, "growth_for_these_energies": {"favours_the_defect": "most", "chemical_potentials_from_elements_at_0_K_eV": {"Te": -0.42}, "in_equilibrium_with": ["the phases into which the crystal would decompose, in its place", "solid Bi₂Te₃ from the Materials Project", "solid Bi₄Te₃ from the Materials Project"]}, "opposite_growth": {"chemical_potentials_from_elements_at_0_K_eV": {"Te": 0.0}, "in_equilibrium_with": ["the phases into which the crystal would decompose, in its place", "elemental Te"], "adds_to_formation_energy_eV": 0.42}}, "ground_state": {"method": "r²SCAN+rVV10", "program": "our DFT code", "energy_above_hull_meV_per_atom": 23, "magnetic_order": "none"}, "notes_on_the_results": {"notes": ["Charges from +2 to 0 were calculated, in a supercell of 50 atoms whose images lie 11.2 Å apart. There, at one mean-value k-point, away from Γ, VASP relaxed eight defect structures with PBEsol, and then, with r²SCAN+rVV10, the best at each charge that the defect held. A relaxation stops, often at its first step in the second functional, once it is predicted to gain under 4 meV more in the first or 8 meV in the second, and that gain is counted. One that runs out of steps may have up to 50 meV left. The size correction (after Kumagai and Oba) uses a static permittivity of 17 to 43 by axis. Of three sites it is on the one that is lowest at a charge of +2, by 0.02 and 0.30 eV in PBEsol. Its other charges were started only there, and on another site its levels may differ.", "Aligned by the mean electrostatic potential, HSE06's valence-band top lies 0.11 eV below r²SCAN+rVV10's, and its conduction-band bottom 0.17 eV above r²SCAN+rVV10's, whose gap is 1.01 eV with the supercell's settings. Spin–orbit coupling is left out, and may narrow that gap by up to about 1 eV. Unless it is said below, a deep level stays put while those edges move, so its depth changes by that edge's shift.", "The level (+2/+1) is shallow: no deeper state of its electron was found by a search that began in PBEsol, and a hydrogen-like model with a calculated band mass of 1.1 free-electron masses binds it by roughly 0.059 eV. The level (+1/0) is shallow: no deeper state of its electron was found by a search that began in PBEsol, and a hydrogen-like model with a calculated band mass of 1.1 free-electron masses binds it by roughly 0.015 eV.", "At a charge of +2, its 3 nearest Sc (at first 2.87 Å away) move about 0.35 Å outwards.", "These energies put the crystal 23 meV per atom above its competing phases of other formulas, which is within the functional's error, so it is taken as level with them, which narrows the chemical potentials' range or fixes them.", "No run was made at a negative charge, since the search stops where PBEsol shows no level of the defect's own for more electrons, so such a state isn't ruled out.", "With the Fermi level at the conduction-band bottom, Bi on Te's site and a distant vacancy of Bi together cost 7.0 eV less, so there this vacancy may turn into such a pair. A separate search, for the crystal's doping limits, found this defect lower, with a formation energy at the valence-band top of 1.84 eV at a charge of −1, 2.22 eV at −2 and 2.18 eV at −3, though perhaps on another site. So a stable charge or a level may be missing or wrong here."]}, "run_times": {"this_property": ["Our DFT code, r²SCAN single point, 2 runs (5 atoms): 5 s (64 k-points) and 17 s (338 k-points) on 4 vCPUs (Intel Xeon).", "Our DFT code, r²SCAN single point with band energies, 5 runs (5 atoms): from 4 s (121 k-points, bands at 4 k-points) to 8 s (64 k-points, bands at 49 k-points) on 4 vCPUs, summing to 30 s.", "Our DFT code, HSE06 single point with band energies (5 atoms, 100 k-points, bands at 3 k-points): 93 s on 16 vCPUs (AMD EPYC).", "Our DFT code, r²SCAN DFPT Γ-point phonons, permittivity and Born charges with their ground state (5 atoms, 169 k-points, further k-points of its own for the field's response): 38 s on 16 vCPUs (AMD EPYC).", "pydefect, finite-size charge corrections, 6 runs: 2 to 3 s each on 4 vCPUs, summing to 13 s.", "Its runs, timed or not, include those on the perfect crystal, and any on an element, but not those behind its hull of competing phases."]}}